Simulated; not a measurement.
{"formula": "BaCaCuSb2", "space_group": "Cmc2_1", "property": "orbital make-up of the electronic states", "method": {"name": "r²SCAN+rVV10, with Löwdin's projections of the states", "program": "our DFT code", "known_error": "In our tests on 61 crystals, our DFT code and VASP agreed within 0.05 eV on a centre and 1 point on a share nine times in ten, but another choice of orbitals often changes a share by 10 to 60% of itself, and typically moves a centre by 0.1 eV, or by 0.3 for an early metal's d and 0.7 for a metal's p."}, "notes": ["Our DFT code projects the states on free atoms' orbitals, made orthogonal by Löwdin's method, and our own script averages over energy, so counts and shares are approximate.", "A shell's centre is the mean energy of the middle 80% of its filled states, over all its element's atoms, and its marks are the means around their 10% and 90% points. Its count includes its share of the bonds, so a formally empty shell has one too.", "Energies are from the Fermi level, and states are counted down to −12 eV, or −17 for Ba 5p, Sb 5s and Sb 5p. A shell may have gaps between its marks, so its centre is a mean and needn't be a level. Weight in a distant band can pull a mark far out, and the centre too.", "Densities of states are of both spins, and are converged to about 5%, except beside narrow peaks and in dips. Those at the Fermi level are averaged over about 0.1 eV, so beside a steep edge they take in its tail.", "The rest of the states lies in shells that aren't named, such as most elements' outer s, or in no orbital, as between the atoms. Most metals' empty p shells aren't projected on, so their neighbours' counts and shares take in part of that weight.", "The empty d shells of Ba and Ca are projected on for the shares, and not for the counts.", "The d shells of Ba and Ca are wide enough to take in part of the neighbours' states, so their weight at the Fermi level can be too high.", "These states are calculated without spin–orbit coupling, which would split Ba 5p and Sb 5p."], "values": {"filled_shells": {"Ba 5p": {"electrons_per_atom": 6.0, "centre_eV": -13.49, "lower_mark_eV": -13.6, "upper_mark_eV": -13.3}, "Cu 3d": {"electrons_per_atom": 9.8, "centre_eV": -2.5, "lower_mark_eV": -3.0, "upper_mark_eV": -1.4}, "Sb 5s": {"electrons_per_atom": 1.8, "centre_eV": -8.66, "lower_mark_eV": -9.3, "upper_mark_eV": -6.6}, "Sb 5p": {"electrons_per_atom": 4.6, "centre_eV": -1.68, "lower_mark_eV": -3.5, "upper_mark_eV": -0.4}}, "states_at_the_fermi_level_per_eV_per_atom": 0.54, "mean_states_per_eV_per_atom_in_ranges_from_the_fermi_level": {"−1.5 to 0 eV": 0.9, "−0.3 to 0 eV": 0.68, "0 to 0.3 eV": 0.39, "0 to 1.5 eV": 0.14}, "shares_at_the_fermi_level_percent": {"Sb 5p": 61, "Ba 5d": 13, "Cu 3d": 13, "Ca 3d": 7, "Sb 5s": 1, "the rest": 5}, "states_at_the_fermi_level_per_eV_per_atom_of_its_element": {"Ba 5d": 0.35, "Ca 3d": 0.2, "Cu 3d": 0.34, "Sb 5s": 0.012, "Sb 5p": 0.82}}, "structure": {"cell": {"a": 4.635, "b": 17.874, "c": 7.236}, "sites": [["Ba", "4a", 0, 0.207, 0], ["Ca", "4a", 0, 0.0131, 0.2617], ["Cu", "4a", 0, 0.4159, 0.1162], ["Sb", "4a", 0, 0.1497, 0.5297], ["Sb", "4a", 0, 0.441, 0.4859]], "relaxed_in": "r²SCAN+rVV10", "starting_structure": "a calculated one from the Open Quantum Materials Database"}, "ground_state": {"method": "r²SCAN+rVV10", "program": "our DFT code", "energy_above_hull_meV_per_atom": 87, "magnetic_order": "none"}, "notes_on_the_results": {"notes": ["Within 1.5 eV of the Fermi level the density of states, per eV and atom and averaged over about 0.1 eV, is highest (1.23) at −0.80 eV. It stays above half of that from −1.58 to −0.08 eV, which reaches beyond those 1.5 eV. Within 1.5 eV of the Fermi level it is lowest (0.003) at +1.05 eV."]}, "run_times": {"this_property": ["Our DFT code, r²SCAN+rVV10 single point with density of states, 2 runs (10 atoms, 320 k-points, 2,025-point k-mesh for the density of states): 75 s to 3.1 min each on 16 vCPUs.", "Of these, the runs added for the analysis of the shells (methods run: r²SCAN+rVV10) used 20 vCPU-minutes.", "Of these, the runs added for the analysis of the Fermi level (methods run: r²SCAN+rVV10) used 49 vCPU-minutes.", "A calculation may also rest on runs that weren't added for it."]}}